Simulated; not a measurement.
{"material": "Hf₂Ga on AlGaN₂(10-10)", "family": "contacts to nitride semiconductors", "design": {"semiconductor": "AlGaN2", "face": "(10-10)", "contact": "Hf2Ga"}, "name": "Hf₂Ga on AlGaN₂(10-10)", "semiconductor": "AlGaN2", "semiconductor_face": "(10-10)", "contact": "Hf2Ga", "contact_structure": "relaxed from COD 1524524", "contact_space_group": "I4/mcm", "spin": "none, so any magnetic order is left out", "terminating_element": null, "segregated_element": null, "method": "Periodic cells of alternating semiconductor and contact, each with two interfaces and its own orientation of the contact, which takes the strain. The learned potential PET-MAD chose each cell's endings and arrangement. Our DFT code then relaxed all but the semiconductor's middle in r²SCAN (PAW, 480 eV). A barrier joins r²SCAN's Fermi level to the bulk's HSE06 band edges through the electrostatic potential in that middle, with spin–orbit coupling in the valence edge. It is the named face's, and the interface energy is the mean of that face's and the opposite one's. The interface energy is against the bulk semiconductor and the strained contact, whose strain energy is the learned potential's, at the chemical potentials given, which are in the middle of any range that is left free, and against the pure element for any added atoms. That with no reservoir has each cell at the potentials that favour it least, of those that the two crystals allow with the difference between the two mixed elements held as given. A relaxation has settled once its forces are under 0.12 eV/Å and the next step promises under 0.03 eV, or once they are under 0.35 eV/Å and two steps have gained under 0.03 eV.", "check_against_measurements": {"summary": "This method failed its comparison with measurements on such contacts. Against published electron barriers of 13 contacts on GaN and AlN, it was 1.16 eV off (root mean square), though studies of n-type and p-type layers differ by more than that among themselves. Within one study, the difference between two contacts was 1.00 eV off, which is worse than the 0.42 eV of predicting none. AlGaN₂, BN, most compounds and interface energies are unchecked. That comparison came before the search was made to favour stoichiometric faces, and a rerun of most of its cases was still worse than predicting none. The calculated gaps of GaN and AlN are 3.15 and 5.61 eV, against a measured 3.43 (Liu et al., MRS Proceedings) and 6.02 (Physical Review B 82, 075208, 2010). So these values are this method's, and aren't known to be a real contact's.", "properties": {}}, "notes": ["this face is nonpolar, but the ordered crystal's two sides differ, so the barrier is one side's, and is rough, as the potential's slope in the semiconductor's middle is followed in a straight line to the face", "every interface is clean and at 0 K; the search lets the outer 3 to 4 Å of each crystal mix, which for a reactive metal can take up most or all of the contact, as that may be only 11 Å thick", "the search is short and can miss the lowest arrangement, and the barriers have no image lowering or band bending", "the k-mesh is shifted to leave out the zone's centre, so states at a band's very edge aren't sampled; a negative barrier means that the Fermi level lies in the band, and its size is rough", "VASP supplied the band edges' small steps from the k-mesh to the true extrema, and the spin–orbit shift", "the two mixed elements' chemical potentials differ as the energies of formation of AlN and GaN do, or as nearly as the contact allows", "in choosing the cells, any more or less N than a stoichiometric face has was priced at whichever end of the semiconductor's range of chemical potentials favours it least", "AlGaN₂ is an ordered crystal, which stands for the alloy with equal parts"], "caution": "Some of these results are doubtful; see the notes after them.", "electron_barrier_eV": 1.13, "hole_barrier_eV": 3.05, "hse06_band_gap_eV": 4.18, "interface_energy_J_per_m2": -0.77, "interface_energy_with_no_reservoir_J_per_m2": -0.14, "values_are": "means over the cells", "cells_without_a_result": 0, "barrier_standard_error_eV": 0.22, "barrier_standard_error_is": "from these cells' scatter", "chemical_potentials_against_the_elements_eV": {"Al": -2.6, "Ga": -0.65, "N": -0.65, "Hf": -0.38}, "cells": [{"contact_face": "(110)", "contact_strains_percent": [-0.1, -3.2], "area_angstrom2": 48.1, "formula": "Al22Ga35Hf28N51", "electron_barrier_eV": 1.14, "hole_barrier_eV": 3.05, "interface_energy_J_per_m2": -1.01, "rough_electron_barrier_at_the_opposite_face_eV": 1.49, "k_mesh": [6, 4, 1], "largest_force_eV_per_angstrom": 0.083, "relaxation_settled": true, "thickest_mixed_layer_angstrom": 1.0, "contact_atoms": 40, "contact_atoms_over_3.6_angstrom_from_the_semiconductors": 19, "structure_from_the_learned_potential": {"lattice_angstrom": [[0.0, 5.098, 0.0], [-9.436, 0.0, 0.0], [1.567, 0.073, 37.68]], "species": ["Ga", "Ga", "Ga", "Ga", "Hf", "Hf", "N", "Hf", "Hf", "Hf", "Hf", "N", "N", "Ga", "N", "N", "N", "Al", "Al", "N", "Al", "N", "Ga", "N", "N", "Ga", "Ga", "Al", "N", "Al", "N", "Al", "N", "Ga", "N", "Ga", "N", "Ga", "N", "Al", "N", "Al", "N", "Al", "N", "Ga", "N", "Ga", "N", "Ga", "N", "Al", "N", "Al", "N", "Al", "N", "Ga", "N", "Ga", "N", "Ga", "N", "Al", "N", "Al", "N", "Al", "N", "Ga", "N", "Ga", "N", "Ga", "N", "Al", "N", "Al", "N", "Al", "N", "Ga", "N", "Ga", "N", "Ga", "N", "Al", "Al", "Al", "N", "N", "N", "Ga", "N", "Ga", "N", "N", "Ga", "Al", "N", "N", "N", "Hf", "Hf", "Ga", "N", "N", "Hf", "Hf", "Hf", "Hf", "Ga", "Ga", "Ga", "Ga", "Hf", "Hf", "Hf", "Hf", "Hf", "Hf", "Hf", "Hf", "Ga", "Ga", "Ga", "Ga", "Hf", "Hf", "Hf", "Hf", "Hf", "Hf", "Hf", "Hf"], "cartesian_positions_angstrom": [[-7.122, 1.513, -13.733], [-7.092, 4.057, -13.725], [-2.318, 1.513, -13.729], [-2.347, 4.058, -13.726], [-4.724, 2.794, -12.994], [-9.436, 0.174, -12.13], [-0.001, 3.166, -11.787], [-6.155, 0.233, -11.524], [-3.279, 0.228, -11.519], [-7.727, 2.72, -10.814], [-1.711, 2.72, -10.813], [-7.949, 0.599, -10.52], [-1.489, 0.6, -10.518], [-4.713, 2.691, -10.372], [-4.719, 0.579, -10.152], [-7.855, 3.223, -8.762], [-1.583, 3.223, -8.761], [-7.883, 5.134, -8.653], [-1.551, 5.134, -8.651], [-4.719, 3.206, -8.525], [-4.718, 5.088, -8.434], [-9.436, 0.593, -7.744], [-9.437, 2.56, -7.783], [-6.342, 0.58, -7.681], [-3.094, 0.58, -7.681], [-3.112, 2.536, -7.704], [-6.325, 2.536, -7.705], [-6.307, 0.005, -5.865], [-6.3, 3.213, -5.911], [-3.128, 0.005, -5.865], [-3.136, 3.213, -5.91], [-9.436, 0.014, -5.902], [-9.436, 3.209, -5.964], [-7.864, 2.55, -4.994], [-7.864, 0.584, -4.994], [-4.718, 2.55, -4.994], [-4.718, 0.584, -4.994], [-1.573, 2.55, -4.994], [-1.573, 0.584, -4.994], [-4.718, 0.012, -3.178], [-4.718, 3.217, -3.178], [-1.573, 0.012, -3.178], [-1.573, 3.217, -3.178], [-7.864, 0.012, -3.178], [-7.864, 3.217, -3.178], [-6.291, 2.55, -2.27], [-6.291, 0.584, -2.27], [-3.145, 2.55, -2.27], [-3.145, 0.584, -2.27], [-9.436, 2.55, -2.27], [-9.436, 0.584, -2.27], [-3.145, 0.012, -0.454], [-3.145, 3.217, -0.454], [-9.436, 0.012, -0.454], [-9.436, 3.217, -0.454], [-6.291, 0.012, -0.454], [-6.291, 3.217, -0.454], [-4.718, 2.55, 0.454], [-4.718, 0.584, 0.454], [-1.573, 2.55, 0.454], [-1.573, 0.584, 0.454], [-7.864, 2.55, 0.454], [-7.864, 0.584, 0.454], [-1.573, 0.012, 2.27], [-1.573, 3.217, 2.27], [-7.864, 0.012, 2.27], [-7.864, 3.217, 2.27], [-4.718, 0.012, 2.27], [-4.718, 3.217, 2.27], [-3.145, 2.55, 3.178], [-3.145, 0.584, 3.178], [-9.436, 2.55, 3.178], [-9.436, 0.584, 3.178], [-6.291, 2.55, 3.178], [-6.291, 0.584, 3.178], [-9.436, 0.012, 4.994], [-9.436, 3.217, 4.994], [-6.291, 0.012, 4.994], [-6.291, 3.217, 4.994], [-3.145, 0.012, 4.994], [-3.145, 3.217, 4.994], [-1.58, 2.552, 5.884], [-1.574, 0.588, 5.912], [-7.863, 2.552, 5.881], [-7.864, 0.587, 5.919], [-4.711, 2.552, 5.885], [-4.718, 0.588, 5.914], [-1.586, 5.106, 7.694], [-4.704, 5.106, 7.697], [-7.862, 5.112, 7.703], [-1.601, 3.219, 7.725], [-4.691, 3.219, 7.727], [-7.862, 3.22, 7.734], [-0.022, 2.576, 8.583], [-0.01, 0.603, 8.62], [-6.267, 2.575, 8.59], [-6.281, 0.601, 8.629], [-3.145, 0.598, 8.632], [-3.145, 2.565, 8.686], [-3.144, 5.128, 10.402], [-0.13, 3.179, 10.412], [-6.159, 3.179, 10.421], [-3.143, 3.242, 10.567], [-9.407, 0.123, 10.664], [-6.32, 0.123, 10.675], [-7.864, 2.548, 11.351], [-1.759, 0.62, 11.524], [-4.528, 0.62, 11.527], [-1.566, 2.713, 11.892], [-4.715, 2.713, 11.896], [-3.146, 0.348, 13.345], [-7.868, 2.867, 13.959], [-5.509, 4.147, 14.334], [-0.783, 4.148, 14.336], [-5.523, 1.57, 14.473], [-0.769, 1.568, 14.476], [-3.149, 2.846, 15.15], [-7.867, 0.306, 15.527], [-1.712, 0.288, 16.796], [-6.425, 2.862, 16.856], [-9.31, 2.862, 16.859], [-4.587, 0.288, 16.794], [-7.869, 0.301, 18.369], [-3.152, 2.851, 18.206], [-0.808, 1.58, 19.208], [-5.488, 4.124, 19.213], [-0.809, 4.124, 19.214], [-5.49, 1.58, 19.207], [-3.151, 0.307, 20.121], [-7.87, 2.85, 20.18], [-1.689, 2.851, 21.6], [-6.44, 0.3, 21.587], [-9.298, 0.3, 21.589], [-4.611, 2.852, 21.599], [-7.874, 2.874, 23.184], [-3.154, 0.317, 23.046]]}, "structure_relaxed_in_r2scan": {"lattice_angstrom": [[0.0, 5.098, 0.0], [-9.436, 0.0, 0.0], [1.57, 0.073, 37.586]], "species": ["Ga", "Ga", "Ga", "Ga", "Hf", "Hf", "N", "Hf", "Hf", "Hf", "Hf", "N", "N", "Ga", "N", "N", "N", "Al", "Al", "N", "Al", "N", "Ga", "N", "N", "Ga", "Ga", "Al", "N", "Al", "N", "Al", "N", "Ga", "N", "Ga", "N", "Ga", "N", "Al", "N", "Al", "N", "Al", "N", "Ga", "N", "Ga", "N", "Ga", "N", "Al", "N", "Al", "N", "Al", "N", "Ga", "N", "Ga", "N", "Ga", "N", "Al", "N", "Al", "N", "Al", "N", "Ga", "N", "Ga", "N", "Ga", "N", "Al", "N", "Al", "N", "Al", "N", "Ga", "N", "Ga", "N", "Ga", "N", "Al", "Al", "Al", "N", "N", "N", "Ga", "N", "Ga", "N", "N", "Ga", "Al", "N", "N", "N", "Hf", "Hf", "Ga", "N", "N", "Hf", "Hf", "Hf", "Hf", "Ga", "Ga", "Ga", "Ga", "Hf", "Hf", "Hf", "Hf", "Hf", "Hf", "Hf", "Hf", "Ga", "Ga", "Ga", "Ga", "Hf", "Hf", "Hf", "Hf", "Hf", "Hf", "Hf", "Hf"], "cartesian_positions_angstrom": [[-7.134, 1.516, -13.681], [-7.096, 4.077, -13.681], [-2.302, 1.516, -13.68], [-2.341, 4.077, -13.681], [-4.718, 2.798, -12.983], [-9.436, 0.204, -12.158], [-0.0, 3.121, -11.824], [-6.174, 0.247, -11.495], [-3.262, 0.247, -11.495], [-7.724, 2.742, -10.86], [-1.712, 2.742, -10.86], [-7.955, 0.592, -10.496], [-1.482, 0.592, -10.496], [-4.718, 2.726, -10.369], [-4.718, 0.61, -10.139], [-7.852, 3.22, -8.752], [-1.585, 3.22, -8.752], [-7.884, 5.13, -8.668], [-1.553, 5.13, -8.668], [-4.718, 3.218, -8.494], [-4.718, 5.095, -8.439], [-9.436, 0.598, -7.735], [-9.436, 2.561, -7.808], [-6.344, 0.588, -7.669], [-3.092, 0.588, -7.669], [-3.107, 2.543, -7.716], [-6.329, 2.543, -7.716], [-6.309, 0.005, -5.88], [-6.302, 3.212, -5.89], [-3.127, 0.005, -5.88], [-3.135, 3.212, -5.89], [-9.436, 0.014, -5.921], [-9.436, 3.207, -5.95], [-7.864, 2.55, -4.994], [-7.864, 0.584, -4.994], [-4.718, 2.55, -4.994], [-4.718, 0.584, -4.994], [-1.573, 2.55, -4.994], [-1.573, 0.584, -4.994], [-4.718, 0.012, -3.178], [-4.718, 3.217, -3.178], [-1.573, 0.012, -3.178], [-1.573, 3.217, -3.178], [-7.864, 0.012, -3.178], [-7.864, 3.217, -3.178], [-6.291, 2.55, -2.27], [-6.291, 0.584, -2.27], [-3.145, 2.55, -2.27], [-3.145, 0.584, -2.27], [-9.436, 2.55, -2.27], [-9.436, 0.584, -2.27], [-3.145, 0.012, -0.454], [-3.145, 3.217, -0.454], [-9.436, 0.012, -0.454], [-9.436, 3.217, -0.454], [-6.291, 0.012, -0.454], [-6.291, 3.217, -0.454], [-4.718, 2.55, 0.454], [-4.718, 0.584, 0.454], [-1.573, 2.55, 0.454], [-1.573, 0.584, 0.454], [-7.864, 2.55, 0.454], [-7.864, 0.584, 0.454], [-1.573, 0.012, 2.27], [-1.573, 3.217, 2.27], [-7.864, 0.012, 2.27], [-7.864, 3.217, 2.27], [-4.718, 0.012, 2.27], [-4.718, 3.217, 2.27], [-3.145, 2.55, 3.178], [-3.145, 0.584, 3.178], [-9.436, 2.55, 3.178], [-9.436, 0.584, 3.178], [-6.291, 2.55, 3.178], [-6.291, 0.584, 3.178], [-9.436, 0.012, 4.994], [-9.436, 3.217, 4.994], [-6.291, 0.012, 4.994], [-6.291, 3.217, 4.994], [-3.145, 0.012, 4.994], [-3.145, 3.217, 4.994], [-1.58, 2.549, 5.902], [-1.572, 0.587, 5.899], [-7.864, 2.552, 5.902], [-7.864, 0.588, 5.908], [-4.711, 2.549, 5.902], [-4.719, 0.587, 5.899], [-1.576, 5.105, 7.715], [-4.715, 5.105, 7.715], [-7.864, 5.114, 7.734], [-1.599, 3.215, 7.711], [-4.693, 3.215, 7.711], [-7.864, 3.217, 7.724], [-0.026, 2.558, 8.598], [-0.011, 0.591, 8.636], [-6.266, 2.558, 8.598], [-6.281, 0.591, 8.635], [-3.146, 0.593, 8.607], [-3.146, 2.556, 8.695], [-3.146, 5.122, 10.395], [-0.126, 3.211, 10.394], [-6.166, 3.211, 10.394], [-3.146, 3.234, 10.514], [-9.38, 0.136, 10.748], [-6.348, 0.136, 10.748], [-7.864, 2.612, 11.268], [-1.778, 0.658, 11.494], [-4.515, 0.658, 11.494], [-1.582, 2.735, 11.878], [-4.711, 2.735, 11.878], [-3.147, 0.345, 13.338], [-7.865, 2.93, 13.842], [-5.527, 4.166, 14.28], [-0.767, 4.166, 14.28], [-5.554, 1.578, 14.393], [-0.74, 1.578, 14.394], [-3.147, 2.845, 15.124], [-7.865, 0.338, 15.48], [-1.71, 0.31, 16.718], [-6.413, 2.868, 16.792], [-9.318, 2.868, 16.792], [-4.585, 0.31, 16.718], [-7.866, 0.314, 18.324], [-3.148, 2.865, 18.141], [-0.808, 1.592, 19.15], [-5.485, 4.134, 19.148], [-0.811, 4.134, 19.148], [-5.487, 1.592, 19.15], [-3.148, 0.319, 20.086], [-7.866, 2.864, 20.144], [-1.662, 2.864, 21.557], [-6.428, 0.307, 21.532], [-9.304, 0.307, 21.532], [-4.634, 2.864, 21.557], [-7.866, 2.876, 23.08], [-3.148, 0.324, 23.02]]}}, {"contact_face": "(110)", "contact_strains_percent": [2.8, -6.0], "area_angstrom2": 48.1, "formula": "Al25Ga40Hf27N57", "electron_barrier_eV": 0.75, "hole_barrier_eV": 3.43, "interface_energy_J_per_m2": -0.71, "rough_electron_barrier_at_the_opposite_face_eV": 1.45, "k_mesh": [6, 4, 1], "largest_force_eV_per_angstrom": 0.079, "relaxation_settled": true, "thickest_mixed_layer_angstrom": 2.0, "contact_atoms": 39, "contact_atoms_over_3.6_angstrom_from_the_semiconductors": 20, "structure_from_the_learned_potential": {"lattice_angstrom": [[0.0, 5.098, 0.0], [-9.436, 0.0, 0.0], [2.391, -1.76, 40.848]], "species": ["Ga", "Ga", "Ga", "Ga", "Hf", "Ga", "Ga", "Hf", "Hf", "Hf", "Ga", "N", "N", "N", "Hf", "N", "N", "N", "Al", "Al", "Al", "Ga", "Ga", "N", "N", "N", "Ga", "N", "N", "Al", "Al", "Al", "N", "N", "Ga", "N", "N", "Ga", "Ga", "Al", "N", "Al", "N", "Al", "N", "Ga", "N", "Ga", "N", "Ga", "N", "Al", "N", "Al", "N", "Al", "N", "Ga", "N", "Ga", "N", "Ga", "N", "Al", "N", "Al", "N", "Al", "N", "Ga", "N", "Ga", "N", "Ga", "N", "Al", "N", "Al", "N", "Al", "N", "Ga", "N", "Ga", "N", "Ga", "N", "Al", "N", "Al", "N", "Al", "N", "Ga", "N", "Ga", "N", "Ga", "N", "Al", "Al", "Al", "N", "N", "N", "Ga", "Ga", "N", "N", "N", "Ga", "N", "Al", "N", "N", "Hf", "Hf", "Ga", "N", "N", "N", "Hf", "Hf", "Hf", "Hf", "Ga", "Ga", "Ga", "Ga", "Hf", "Hf", "Hf", "Hf", "Hf", "Hf", "Hf", "Hf", "Ga", "Ga", "Ga", "Ga", "Hf", "Hf", "Hf", "Hf", "Hf", "Hf", "Hf", "Hf"], "cartesian_positions_angstrom": [[-8.702, 4.251, -16.797], [-3.887, 1.474, -16.773], [-6.279, 0.337, -16.732], [-1.578, 2.733, -16.705], [-6.289, 2.896, -15.967], [-3.605, 3.109, -14.944], [-8.987, 2.778, -14.898], [-1.553, 5.063, -14.866], [-7.903, 0.312, -14.266], [-4.656, 0.43, -14.25], [-6.307, 2.733, -13.248], [-0.223, 0.582, -13.212], [-2.923, 0.657, -13.184], [-6.296, 0.692, -13.019], [-1.594, 2.335, -12.874], [-0.133, 3.149, -11.408], [-3.013, 3.163, -11.404], [-6.293, 3.219, -11.395], [-3.098, 5.056, -11.378], [-0.046, 5.044, -11.381], [-6.291, 5.11, -11.28], [-4.652, 2.527, -10.535], [-7.934, 2.522, -10.534], [-7.91, 0.549, -10.474], [-4.674, 0.555, -10.473], [-1.571, 0.588, -10.423], [-1.57, 2.556, -10.214], [-4.707, 3.194, -8.696], [-7.876, 3.192, -8.695], [-4.704, 5.092, -8.637], [-7.878, 5.09, -8.637], [-1.572, 5.118, -8.574], [-1.573, 3.235, -8.496], [-6.291, 0.568, -7.754], [-6.291, 2.54, -7.767], [-3.154, 0.585, -7.71], [-9.427, 0.584, -7.71], [-3.187, 2.543, -7.681], [-9.395, 2.542, -7.68], [-6.29, 0.006, -5.911], [-6.291, 3.203, -5.941], [-3.148, 0.01, -5.884], [-3.153, 3.217, -5.892], [-9.432, 0.01, -5.884], [-9.429, 3.217, -5.892], [-7.864, 2.55, -4.994], [-7.864, 0.584, -4.994], [-4.718, 2.55, -4.994], [-4.718, 0.584, -4.994], [-1.573, 2.55, -4.994], [-1.573, 0.584, -4.994], [-4.718, 0.012, -3.178], [-4.718, 3.217, -3.178], [-1.573, 0.012, -3.178], [-1.573, 3.217, -3.178], [-7.864, 0.012, -3.178], [-7.864, 3.217, -3.178], [-6.291, 2.55, -2.27], [-6.291, 0.584, -2.27], [-3.145, 2.55, -2.27], [-3.145, 0.584, -2.27], [-9.436, 2.55, -2.27], [-9.436, 0.584, -2.27], [-3.145, 0.012, -0.454], [-3.145, 3.217, -0.454], [-9.436, 0.012, -0.454], [-9.436, 3.217, -0.454], [-6.291, 0.012, -0.454], [-6.291, 3.217, -0.454], [-4.718, 2.55, 0.454], [-4.718, 0.584, 0.454], [-1.573, 2.55, 0.454], [-1.573, 0.584, 0.454], [-7.864, 2.55, 0.454], [-7.864, 0.584, 0.454], [-1.573, 0.012, 2.27], [-1.573, 3.217, 2.27], [-7.864, 0.012, 2.27], [-7.864, 3.217, 2.27], [-4.718, 0.012, 2.27], [-4.718, 3.217, 2.27], [-3.145, 2.55, 3.178], [-3.145, 0.584, 3.178], [-9.436, 2.55, 3.178], [-9.436, 0.584, 3.178], [-6.291, 2.55, 3.178], [-6.291, 0.584, 3.178], [-9.436, 0.012, 4.994], [-9.436, 3.217, 4.994], [-6.291, 0.012, 4.994], [-6.291, 3.217, 4.994], [-3.145, 0.012, 4.994], [-3.145, 3.217, 4.994], [-1.571, 2.554, 5.881], [-1.572, 0.59, 5.918], [-7.856, 2.551, 5.881], [-7.865, 0.586, 5.921], [-4.727, 2.55, 5.878], [-4.72, 0.586, 5.916], [-4.728, 5.1, 7.698], [-7.858, 5.102, 7.704], [-1.568, 5.116, 7.702], [-4.758, 3.214, 7.719], [-7.828, 3.214, 7.723], [-1.566, 3.226, 7.741], [-3.176, 2.578, 8.56], [-9.398, 2.582, 8.586], [-3.144, 0.609, 8.616], [-0.003, 0.608, 8.643], [-6.293, 0.569, 8.645], [-6.294, 2.537, 8.686], [-3.347, 3.161, 10.386], [-6.304, 5.059, 10.408], [-9.213, 3.157, 10.421], [-6.305, 3.168, 10.588], [-3.11, 0.15, 10.671], [-0.036, 0.163, 10.706], [-1.569, 3.121, 11.285], [-4.915, 0.532, 11.54], [-7.663, 0.533, 11.574], [-1.598, 1.25, 11.724], [-4.725, 2.602, 11.838], [-7.87, 2.618, 11.94], [-6.223, 5.129, 13.352], [-1.568, 2.066, 13.715], [-3.848, 3.67, 14.295], [-6.225, 2.5, 14.325], [-8.603, 1.079, 14.476], [-1.49, 4.69, 14.639], [-8.544, 3.636, 15.385], [-3.916, 1.09, 15.477], [-0.726, 1.144, 16.909], [-5.472, 3.713, 16.862], [-7.009, 1.055, 16.851], [-2.405, 3.494, 16.93], [-8.6, 3.643, 18.321], [-3.924, 1.067, 18.347], [-1.544, 4.891, 19.248], [-6.258, 2.368, 19.263], [-8.598, 1.087, 19.293], [-3.913, 3.619, 19.345], [-1.523, 2.347, 20.22], [-6.268, 4.916, 20.244], [-3.114, 4.987, 21.711], [-7.838, 2.394, 21.691], [-9.413, 4.838, 21.668], [-4.688, 2.294, 21.728], [-1.526, 2.319, 23.123], [-6.24, 4.97, 23.156]]}, "structure_relaxed_in_r2scan": {"lattice_angstrom": [[0.0, 5.098, 0.0], [-9.436, 0.0, 0.0], [2.365, -1.743, 40.821]], "species": ["Ga", "Ga", "Ga", "Ga", "Hf", "Ga", "Ga", "Hf", "Hf", "Hf", "Ga", "N", "N", "N", "Hf", "N", "N", "N", "Al", "Al", "Al", "Ga", "Ga", "N", "N", "N", "Ga", "N", "N", "Al", "Al", "Al", "N", "N", "Ga", "N", "N", "Ga", "Ga", "Al", "N", "Al", "N", "Al", "N", "Ga", "N", "Ga", "N", "Ga", "N", "Al", "N", "Al", "N", "Al", "N", "Ga", "N", "Ga", "N", "Ga", "N", "Al", "N", "Al", "N", "Al", "N", "Ga", "N", "Ga", "N", "Ga", "N", "Al", "N", "Al", "N", "Al", "N", "Ga", "N", "Ga", "N", "Ga", "N", "Al", "N", "Al", "N", "Al", "N", "Ga", "N", "Ga", "N", "Ga", "N", "Al", "Al", "Al", "N", "N", "N", "Ga", "Ga", "N", "N", "N", "Ga", "N", "Al", "N", "N", "Hf", "Hf", "Ga", "N", "N", "N", "Hf", "Hf", "Hf", "Hf", "Ga", "Ga", "Ga", "Ga", "Hf", "Hf", "Hf", "Hf", "Hf", "Hf", "Hf", "Hf", "Ga", "Ga", "Ga", "Ga", "Hf", "Hf", "Hf", "Hf", "Hf", "Hf", "Hf", "Hf"], "cartesian_positions_angstrom": [[-8.702, 4.297, -16.771], [-3.835, 1.466, -16.744], [-6.275, 0.353, -16.737], [-1.573, 2.793, -16.77], [-6.291, 2.903, -15.94], [-3.601, 3.115, -14.935], [-9.049, 2.808, -14.919], [-1.562, 4.989, -14.828], [-7.921, 0.377, -14.27], [-4.664, 0.432, -14.252], [-6.32, 2.785, -13.265], [-0.223, 0.578, -13.174], [-2.935, 0.682, -13.169], [-6.305, 0.693, -13.024], [-1.577, 2.332, -12.901], [-0.132, 3.162, -11.376], [-3.007, 3.184, -11.385], [-6.294, 3.232, -11.381], [-3.101, 5.075, -11.381], [-0.043, 5.053, -11.373], [-6.293, 5.123, -11.289], [-4.651, 2.544, -10.553], [-7.929, 2.534, -10.542], [-7.905, 0.567, -10.455], [-4.679, 0.575, -10.462], [-1.572, 0.598, -10.402], [-1.573, 2.566, -10.223], [-4.706, 3.203, -8.686], [-7.875, 3.2, -8.68], [-4.705, 5.102, -8.647], [-7.876, 5.098, -8.643], [-1.573, 5.121, -8.585], [-1.573, 3.238, -8.486], [-6.29, 0.577, -7.744], [-6.289, 2.547, -7.773], [-3.155, 0.591, -7.703], [-9.428, 0.589, -7.701], [-3.186, 2.548, -7.688], [-9.397, 2.546, -7.686], [-6.29, 0.008, -5.92], [-6.29, 3.205, -5.931], [-3.149, 0.01, -5.894], [-3.153, 3.216, -5.882], [-9.433, 0.009, -5.893], [-9.429, 3.216, -5.881], [-7.864, 2.55, -4.994], [-7.864, 0.584, -4.994], [-4.718, 2.55, -4.994], [-4.718, 0.584, -4.994], [-1.573, 2.55, -4.994], [-1.573, 0.584, -4.994], [-4.718, 0.012, -3.178], [-4.718, 3.217, -3.178], [-1.573, 0.012, -3.178], [-1.573, 3.217, -3.178], [-7.864, 0.012, -3.178], [-7.864, 3.217, -3.178], [-6.291, 2.55, -2.27], [-6.291, 0.584, -2.27], [-3.145, 2.55, -2.27], [-3.145, 0.584, -2.27], [-9.436, 2.55, -2.27], [-9.436, 0.584, -2.27], [-3.145, 0.012, -0.454], [-3.145, 3.217, -0.454], [-9.436, 0.012, -0.454], [-9.436, 3.217, -0.454], [-6.291, 0.012, -0.454], [-6.291, 3.217, -0.454], [-4.718, 2.55, 0.454], [-4.718, 0.584, 0.454], [-1.573, 2.55, 0.454], [-1.573, 0.584, 0.454], [-7.864, 2.55, 0.454], [-7.864, 0.584, 0.454], [-1.573, 0.012, 2.27], [-1.573, 3.217, 2.27], [-7.864, 0.012, 2.27], [-7.864, 3.217, 2.27], [-4.718, 0.012, 2.27], [-4.718, 3.217, 2.27], [-3.145, 2.55, 3.178], [-3.145, 0.584, 3.178], [-9.436, 2.55, 3.178], [-9.436, 0.584, 3.178], [-6.291, 2.55, 3.178], [-6.291, 0.584, 3.178], [-9.436, 0.012, 4.994], [-9.436, 3.217, 4.994], [-6.291, 0.012, 4.994], [-6.291, 3.217, 4.994], [-3.145, 0.012, 4.994], [-3.145, 3.217, 4.994], [-1.57, 2.557, 5.9], [-1.571, 0.594, 5.901], [-7.858, 2.55, 5.899], [-7.864, 0.587, 5.907], [-4.726, 2.549, 5.893], [-4.719, 0.587, 5.902], [-4.727, 5.101, 7.709], [-7.86, 5.104, 7.719], [-1.567, 5.125, 7.71], [-4.753, 3.213, 7.705], [-7.837, 3.214, 7.713], [-1.564, 3.232, 7.727], [-3.173, 2.583, 8.582], [-9.403, 2.591, 8.622], [-3.143, 0.616, 8.602], [-0.001, 0.617, 8.632], [-6.291, 0.559, 8.636], [-6.294, 2.524, 8.683], [-3.32, 3.182, 10.384], [-6.299, 5.04, 10.427], [-9.246, 3.184, 10.436], [-6.306, 3.143, 10.509], [-3.107, 0.194, 10.69], [-0.034, 0.223, 10.736], [-1.574, 3.178, 11.33], [-4.909, 0.515, 11.54], [-7.657, 0.508, 11.576], [-1.614, 1.278, 11.778], [-4.758, 2.639, 11.828], [-7.823, 2.679, 11.942], [-6.211, 5.142, 13.373], [-1.566, 2.034, 13.735], [-3.844, 3.651, 14.299], [-6.215, 2.522, 14.338], [-8.56, 1.088, 14.456], [-1.549, 4.66, 14.625], [-8.58, 3.631, 15.36], [-3.943, 1.083, 15.472], [-0.687, 1.146, 16.887], [-5.415, 3.733, 16.851], [-7.032, 1.034, 16.849], [-2.388, 3.479, 16.961], [-8.623, 3.652, 18.298], [-3.905, 1.08, 18.335], [-1.545, 4.907, 19.244], [-6.253, 2.378, 19.223], [-8.596, 1.097, 19.28], [-3.899, 3.631, 19.342], [-1.524, 2.356, 20.238], [-6.256, 4.916, 20.238], [-3.084, 5.024, 21.695], [-7.784, 2.42, 21.624], [-9.44, 4.868, 21.635], [-4.716, 2.323, 21.709], [-1.572, 2.328, 23.157], [-6.256, 5.035, 23.152]]}}, {"contact_face": "(112)", "contact_strains_percent": [-0.1, -5.7], "area_angstrom2": 48.1, "formula": "Al27Ga40Hf24N59", "electron_barrier_eV": 1.51, "hole_barrier_eV": 2.67, "interface_energy_J_per_m2": -0.58, "rough_electron_barrier_at_the_opposite_face_eV": 1.84, "k_mesh": [6, 4, 1], "largest_force_eV_per_angstrom": 0.05, "relaxation_settled": true, "thickest_mixed_layer_angstrom": 2.8, "contact_atoms": 34, "contact_atoms_over_3.6_angstrom_from_the_semiconductors": 13, "structure_from_the_learned_potential": {"lattice_angstrom": [[0.0, 5.098, 0.0], [-9.436, 0.0, 0.0], [1.579, -1.324, 39.893]], "species": ["Hf", "Hf", "Hf", "Ga", "Ga", "Hf", "N", "Hf", "Ga", "Ga", "Hf", "Hf", "Ga", "N", "N", "N", "Hf", "N", "N", "Al", "Al", "N", "Al", "Ga", "Ga", "N", "N", "N", "Ga", "N", "N", "Al", "Al", "Al", "N", "N", "Ga", "N", "N", "Ga", "Ga", "Al", "N", "Al", "N", "Al", "N", "Ga", "N", "Ga", "N", "Ga", "N", "Al", "N", "Al", "N", "Al", "N", "Ga", "N", "Ga", "N", "Ga", "N", "Al", "N", "Al", "N", "Al", "N", "Ga", "N", "Ga", "N", "Ga", "N", "Al", "N", "Al", "N", "Al", "N", "Ga", "N", "Ga", "N", "Ga", "N", "Al", "N", "Al", "N", "Al", "N", "Ga", "N", "Ga", "N", "Ga", "N", "Al", "Al", "Al", "N", "N", "N", "N", "N", "Ga", "Ga", "N", "Ga", "Al", "Al", "N", "N", "Al", "N", "N", "N", "N", "Ga", "Ga", "Hf", "Hf", "Hf", "Ga", "Ga", "Ga", "N", "Hf", "Hf", "Hf", "Ga", "Ga", "Hf", "Hf", "Hf", "Hf", "Ga", "Ga", "Hf", "Hf", "Hf", "Hf", "Ga", "Ga", "Hf", "Hf"], "cartesian_positions_angstrom": [[-6.302, 0.806, -17.556], [-3.055, 2.058, -16.828], [-0.101, 2.057, -16.832], [-8.664, 4.596, -16.709], [-3.933, 4.596, -16.708], [-6.307, 3.242, -16.109], [-1.577, 1.726, -15.394], [-1.578, 4.886, -14.748], [-3.951, 3.258, -14.469], [-8.652, 3.255, -14.457], [-7.911, 0.724, -14.259], [-4.669, 0.728, -14.249], [-6.302, 2.923, -13.232], [-0.196, 0.606, -13.145], [-2.947, 0.601, -13.138], [-6.294, 0.783, -13.014], [-1.581, 2.245, -12.99], [-0.133, 3.148, -11.418], [-3.014, 3.145, -11.416], [-0.043, 5.036, -11.355], [-3.101, 5.032, -11.351], [-6.292, 3.274, -11.362], [-6.291, 0.062, -11.266], [-7.941, 2.541, -10.537], [-4.644, 2.54, -10.537], [-4.674, 0.57, -10.458], [-7.909, 0.571, -10.458], [-1.573, 0.574, -10.408], [-1.572, 2.546, -10.257], [-4.706, 3.199, -8.691], [-7.878, 3.2, -8.69], [-4.705, 5.097, -8.631], [-7.877, 5.098, -8.631], [-1.572, 5.111, -8.575], [-1.573, 3.225, -8.518], [-6.291, 0.573, -7.746], [-6.291, 2.545, -7.769], [-3.154, 0.584, -7.705], [-9.429, 0.584, -7.705], [-3.18, 2.543, -7.689], [-9.403, 2.543, -7.688], [-6.29, 0.008, -5.91], [-6.291, 3.204, -5.938], [-3.148, 0.009, -5.886], [-3.152, 3.215, -5.892], [-9.433, 0.009, -5.886], [-9.43, 3.216, -5.892], [-7.864, 2.55, -4.994], [-7.864, 0.584, -4.994], [-4.718, 2.55, -4.994], [-4.718, 0.584, -4.994], [-1.573, 2.55, -4.994], [-1.573, 0.584, -4.994], [-4.718, 0.012, -3.178], [-4.718, 3.217, -3.178], [-1.573, 0.012, -3.178], [-1.573, 3.217, -3.178], [-7.864, 0.012, -3.178], [-7.864, 3.217, -3.178], [-6.291, 2.55, -2.27], [-6.291, 0.584, -2.27], [-3.145, 2.55, -2.27], [-3.145, 0.584, -2.27], [-9.436, 2.55, -2.27], [-9.436, 0.584, -2.27], [-3.145, 0.012, -0.454], [-3.145, 3.217, -0.454], [-9.436, 0.012, -0.454], [-9.436, 3.217, -0.454], [-6.291, 0.012, -0.454], [-6.291, 3.217, -0.454], [-4.718, 2.55, 0.454], [-4.718, 0.584, 0.454], [-1.573, 2.55, 0.454], [-1.573, 0.584, 0.454], [-7.864, 2.55, 0.454], [-7.864, 0.584, 0.454], [-1.573, 0.012, 2.27], [-1.573, 3.217, 2.27], [-7.864, 0.012, 2.27], [-7.864, 3.217, 2.27], [-4.718, 0.012, 2.27], [-4.718, 3.217, 2.27], [-3.145, 2.55, 3.178], [-3.145, 0.584, 3.178], [-9.436, 2.55, 3.178], [-9.436, 0.584, 3.178], [-6.291, 2.55, 3.178], [-6.291, 0.584, 3.178], [-9.436, 0.012, 4.994], [-9.436, 3.217, 4.994], [-6.291, 0.012, 4.994], [-6.291, 3.217, 4.994], [-3.145, 0.012, 4.994], [-3.145, 3.217, 4.994], [-1.569, 2.552, 5.891], [-1.568, 0.588, 5.908], [-7.867, 2.552, 5.891], [-7.869, 0.588, 5.908], [-4.718, 2.551, 5.886], [-4.718, 0.588, 5.905], [-7.876, 5.107, 7.704], [-1.558, 5.107, 7.704], [-4.717, 5.112, 7.702], [-4.718, 3.218, 7.725], [-7.877, 3.215, 7.733], [-1.559, 3.215, 7.733], [-3.125, 0.586, 8.599], [-6.31, 0.586, 8.599], [-6.296, 2.542, 8.591], [-3.14, 2.542, 8.59], [0.0, 0.583, 8.662], [0.0, 2.547, 8.639], [-6.308, 5.135, 10.395], [-3.126, 5.136, 10.396], [-3.113, 3.236, 10.436], [-6.324, 3.236, 10.436], [0.002, 5.13, 10.465], [0.0, 3.237, 10.52], [-4.718, 0.618, 11.161], [-7.864, 0.607, 11.371], [-1.571, 0.609, 11.371], [-1.565, 2.604, 11.417], [-7.87, 2.603, 11.418], [-4.717, 2.57, 11.556], [-1.776, 0.485, 13.493], [-7.657, 0.482, 13.494], [-4.721, 4.408, 13.847], [-2.543, 3.042, 13.788], [-6.893, 3.041, 13.791], [0.0, 0.134, 14.452], [-4.719, 1.746, 14.834], [-0.001, 3.193, 15.123], [-3.284, 4.362, 16.27], [-7.123, 1.82, 16.099], [-2.313, 1.819, 16.098], [-6.154, 4.363, 16.272], [-0.001, 0.501, 16.816], [-4.721, 1.959, 17.77], [-8.032, 3.166, 18.406], [-2.343, 0.623, 18.495], [-7.095, 0.625, 18.494], [-1.406, 3.164, 18.409], [-4.722, 4.375, 19.235], [-0.003, 0.728, 20.083], [-3.294, 1.938, 20.806], [-7.101, 4.464, 20.771], [-2.338, 4.467, 20.772], [-6.146, 1.936, 20.808], [-0.004, 3.16, 21.53]]}, "structure_relaxed_in_r2scan": {"lattice_angstrom": [[0.0, 5.098, 0.0], [-9.436, 0.0, 0.0], [1.579, -1.381, 39.859]], "species": ["Hf", "Hf", "Hf", "Ga", "Ga", "Hf", "N", "Hf", "Ga", "Ga", "Hf", "Hf", "Ga", "N", "N", "N", "Hf", "N", "N", "Al", "Al", "N", "Al", "Ga", "Ga", "N", "N", "N", "Ga", "N", "N", "Al", "Al", "Al", "N", "N", "Ga", "N", "N", "Ga", "Ga", "Al", "N", "Al", "N", "Al", "N", "Ga", "N", "Ga", "N", "Ga", "N", "Al", "N", "Al", "N", "Al", "N", "Ga", "N", "Ga", "N", "Ga", "N", "Al", "N", "Al", "N", "Al", "N", "Ga", "N", "Ga", "N", "Ga", "N", "Al", "N", "Al", "N", "Al", "N", "Ga", "N", "Ga", "N", "Ga", "N", "Al", "N", "Al", "N", "Al", "N", "Ga", "N", "Ga", "N", "Ga", "N", "Al", "Al", "Al", "N", "N", "N", "N", "N", "Ga", "Ga", "N", "Ga", "Al", "Al", "N", "N", "Al", "N", "N", "N", "N", "Ga", "Ga", "Hf", "Hf", "Hf", "Ga", "Ga", "Ga", "N", "Hf", "Hf", "Hf", "Ga", "Ga", "Hf", "Hf", "Hf", "Hf", "Ga", "Ga", "Hf", "Hf", "Hf", "Hf", "Ga", "Ga", "Hf", "Hf"], "cartesian_positions_angstrom": [[-6.299, 0.791, -17.51], [-3.054, 2.08, -16.78], [-0.1, 2.08, -16.784], [-8.662, 4.633, -16.657], [-3.937, 4.634, -16.655], [-6.307, 3.219, -16.087], [-1.575, 1.716, -15.383], [-1.576, 4.898, -14.735], [-3.988, 3.271, -14.463], [-8.62, 3.272, -14.446], [-7.904, 0.752, -14.225], [-4.677, 0.752, -14.217], [-6.296, 2.996, -13.244], [-0.191, 0.59, -13.134], [-2.952, 0.584, -13.131], [-6.294, 0.804, -12.983], [-1.581, 2.251, -13.036], [-0.136, 3.158, -11.407], [-3.01, 3.155, -11.407], [-0.042, 5.042, -11.351], [-3.103, 5.039, -11.349], [-6.291, 3.291, -11.351], [-6.291, 0.078, -11.256], [-7.939, 2.556, -10.547], [-4.644, 2.555, -10.547], [-4.673, 0.588, -10.441], [-7.909, 0.589, -10.44], [-1.572, 0.579, -10.395], [-1.572, 2.549, -10.268], [-4.704, 3.207, -8.68], [-7.878, 3.208, -8.68], [-4.704, 5.106, -8.633], [-7.878, 5.106, -8.633], [-1.572, 5.113, -8.584], [-1.573, 3.227, -8.513], [-6.291, 0.582, -7.737], [-6.291, 2.552, -7.774], [-3.152, 0.589, -7.698], [-9.43, 0.589, -7.698], [-3.177, 2.546, -7.694], [-9.404, 2.547, -7.694], [-6.291, 0.009, -5.916], [-6.291, 3.206, -5.93], [-3.148, 0.009, -5.892], [-3.152, 3.215, -5.886], [-9.434, 0.009, -5.892], [-9.43, 3.215, -5.886], [-7.864, 2.55, -4.994], [-7.864, 0.584, -4.994], [-4.718, 2.55, -4.994], [-4.718, 0.584, -4.994], [-1.573, 2.55, -4.994], [-1.573, 0.584, -4.994], [-4.718, 0.012, -3.178], [-4.718, 3.217, -3.178], [-1.573, 0.012, -3.178], [-1.573, 3.217, -3.178], [-7.864, 0.012, -3.178], [-7.864, 3.217, -3.178], [-6.291, 2.55, -2.27], [-6.291, 0.584, -2.27], [-3.145, 2.55, -2.27], [-3.145, 0.584, -2.27], [-9.436, 2.55, -2.27], [-9.436, 0.584, -2.27], [-3.145, 0.012, -0.454], [-3.145, 3.217, -0.454], [-9.436, 0.012, -0.454], [-9.436, 3.217, -0.454], [-6.291, 0.012, -0.454], [-6.291, 3.217, -0.454], [-4.718, 2.55, 0.454], [-4.718, 0.584, 0.454], [-1.573, 2.55, 0.454], [-1.573, 0.584, 0.454], [-7.864, 2.55, 0.454], [-7.864, 0.584, 0.454], [-1.573, 0.012, 2.27], [-1.573, 3.217, 2.27], [-7.864, 0.012, 2.27], [-7.864, 3.217, 2.27], [-4.718, 0.012, 2.27], [-4.718, 3.217, 2.27], [-3.145, 2.55, 3.178], [-3.145, 0.584, 3.178], [-9.436, 2.55, 3.178], [-9.436, 0.584, 3.178], [-6.291, 2.55, 3.178], [-6.291, 0.584, 3.178], [-9.436, 0.012, 4.994], [-9.436, 3.217, 4.994], [-6.291, 0.012, 4.994], [-6.291, 3.217, 4.994], [-3.145, 0.012, 4.994], [-3.145, 3.217, 4.994], [-1.568, 2.551, 5.904], [-1.566, 0.589, 5.896], [-7.868, 2.551, 5.904], [-7.87, 0.589, 5.896], [-4.718, 2.551, 5.898], [-4.718, 0.59, 5.894], [-7.882, 5.112, 7.707], [-1.554, 5.112, 7.707], [-4.718, 5.115, 7.709], [-4.718, 3.218, 7.72], [-7.882, 3.217, 7.727], [-1.554, 3.217, 7.727], [-3.119, 0.592, 8.573], [-6.317, 0.592, 8.572], [-6.299, 2.544, 8.606], [-3.137, 2.544, 8.606], [-0.0, 0.592, 8.654], [-0.0, 2.554, 8.67], [-6.319, 5.136, 10.388], [-3.118, 5.136, 10.389], [-3.117, 3.242, 10.42], [-6.319, 3.242, 10.42], [-0.0, 5.141, 10.49], [-0.0, 3.244, 10.523], [-4.718, 0.653, 11.064], [-7.858, 0.62, 11.362], [-1.578, 0.62, 11.362], [-1.574, 2.614, 11.446], [-7.862, 2.614, 11.446], [-4.718, 2.547, 11.554], [-1.768, 0.53, 13.514], [-7.668, 0.53, 13.513], [-4.718, 4.448, 13.852], [-2.552, 3.096, 13.74], [-6.885, 3.095, 13.74], [0.0, 0.117, 14.39], [-4.718, 1.773, 14.829], [-0.0, 3.226, 15.147], [-3.275, 4.418, 16.248], [-7.133, 1.872, 16.069], [-2.303, 1.873, 16.069], [-6.161, 4.417, 16.248], [-0.0, 0.507, 16.827], [-4.718, 1.994, 17.745], [-8.031, 3.189, 18.396], [-2.356, 0.644, 18.506], [-7.082, 0.644, 18.506], [-1.406, 3.189, 18.398], [-4.718, 4.368, 19.249], [-0.001, 0.693, 20.082], [-3.288, 1.922, 20.826], [-7.097, 4.463, 20.766], [-2.341, 4.465, 20.768], [-6.149, 1.922, 20.824], [-0.002, 3.105, 21.517]]}}], "notes_on_the_results": {"notes": ["in cell 2 one or more of the contact's atoms have at least four N neighbours, as in their nitride, which the mixed layer's thickness can miss; the barrier is that of this reacted interface", "in 2 of its 3 cells the two crystals have mixed, so the interface isn't abrupt: the barrier there is that of the mixed layer found, and not of the contact's own crystal and face, and the interface energy includes the heat of that reaction, as far as this thin cell and short search let it go", "the search could add or remove atoms at the chemical potentials given, as if from a reservoir, and the interface energy includes what that gained; had the two crystals been their only source, with pure elements left over or the alloy's proportions shifted, the same cells would give −0.14 J/m², or less if those elements reacted in turn"]}, "run_times": ["structure search with the learned potential PET-MAD, 5 runs (93 to 150 atoms): 437 to 787 s each on 16 vCPUs (AMD EPYC).", "r²SCAN relaxation in our DFT code, 3 runs (136 to 150 atoms): 443 to 705 s each on 16 vCPUs (AMD EPYC, Intel Xeon).", "r²SCAN single point in our DFT code (136 atoms): 1,212 s on 16 vCPUs (AMD EPYC).", "r²SCAN single point in our DFT code, 2 runs (149 to 150 atoms): 306 to 324 s each on 16 vCPUs (AMD EPYC, Intel Xeon)."]}